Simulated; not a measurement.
{"formula": "CsHg2MnCl8", "space_group": "P-1", "property": "magnetic ground state among collinear orders", "method": {"name": "r²SCAN+U+rVV10 (U = 1.7 eV on Mn)", "program": "dft", "known_error": "On oxides and halides with a U in our tests, it told rightly whether a magnet has a net moment or is an antiferromagnet in 158 of 184, missed measured ordered moments by 0.3 μB on average, and gave an order to 10 of 11 that really have none. Its competing phases and elements may have used any of our builds. Put on one zero, their energies agreed within 0.13 meV per atom in nine of ten, but about one magnetic run in fifty ended in another state."}, "notes": ["The moments are spins alone, and a site's is that within a sphere whose radius is about 0.4 of its atom's shortest bond.", "A label such as Cl1 counts that element's sites, in the structure's order.", "The values with spin–orbit coupling rest on a further run, with no atom moved and the spins started along c. All the others leave it out.", "In our tests on five chlorides and bromides, the gap in r²SCAN with a U was up to 1.5 eV too narrow."], "caution": "Some of these results are doubtful; see the notes after them.", "values": {"magnetic_order": "antiferromagnetic", "kind_of_order_is_decided_in_this_method": true, "net_moment_μB_per_formula_unit": 0.0, "site_moments_μB": {"Mn": [3.75, -3.75], "Cl1": [0.04, -0.04], "Cl2": [0.04, -0.04]}, "with_spin_orbit": {"sizes_of_spin_moments_μB": {"Mn": 3.75}}, "without_it_on_the_same_k_points": {"sizes_of_spin_moments_μB": {"Mn": 3.75}}, "list_of_orders": [{"order": "the ground state's order (spins opposed in all of the Mn–Mn pairs at 6.57 Å, all at 6.77 Å and none at 8.24 Å)", "energy_meV_per_magnetic_atom": -1.1}, {"order": "spins opposed in all of the Mn–Mn pairs at 6.57 Å, none at 6.77 Å and none at 8.24 Å", "energy_meV_per_magnetic_atom": -0.8}, {"order": "spins opposed in all of the Mn–Mn pairs at 6.57 Å, none at 6.77 Å and all at 8.24 Å", "energy_meV_per_magnetic_atom": -0.7}, {"order": "spins opposed in all of the Mn–Mn pairs at 6.57 Å, all at 6.77 Å and all at 8.24 Å", "energy_meV_per_magnetic_atom": -0.6}, {"order": "parallel spins", "energy_meV_per_magnetic_atom": 0}]}, "structure": {"cell": {"a": 6.566, "b": 6.769, "c": 8.237, "alpha": 108.63, "beta": 94.07, "gamma": 101.31}, "sites": [["Cs", "1a", 0, 0, 0], ["Hg", "2i", 0.4534, 0.2973, 0.7374], ["Mn", "1g", 0, 0.5, 0.5], ["Cl", "2i", 0.0797, 0.5536, 0.245], ["Cl", "2i", 0.2358, 0.8119, 0.6498], ["Cl", "2i", 0.2945, 0.2713, 0.4677], ["Cl", "2i", 0.453, 0.7412, -0.0024]], "relaxed_in": "r²SCAN+U+rVV10 (U = 1.7 eV on Mn)", "starting_structure": "a calculated one from the Alexandria database"}, "ground_state": {"method": "r²SCAN+U+rVV10", "program": "dft", "energy_above_hull_meV_per_atom": 53}, "notes_on_the_results": {"notes": ["By their coarse meshes of k-points, the list's energies can be several meV off.", "Spins are opposed in all of the Mn–Mn pairs at 6.57 Å and in all at 6.77 Å. The spins form alternating (1 −1 0) layers, 5.1 Å apart. With its spins parallel, the net moment is 4.00 μB per formula unit, which counts the spin outside the spheres too.", "This is the lowest state found from 12 collinear starts. The list's distances and energies, per Mn, are from rougher runs with fewer k-points, on the structure relaxed from parallel spins. With the full k-points, and relaxed only where that promised a gain, this state lies 1.1 meV per Mn below parallel spins. Relaxing this order promised next to no gain, so its structure is the one to which the parallel start relaxed. The list leaves out further states, from +0.1 up.", "The electrons with a U may settle in several states, and this is the lowest that a search found in this cell."]}}